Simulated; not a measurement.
{"formula": "Sr4Zr3O10", "space_group": "I4/mmm", "property": "elastic stiffness", "method": {"name": "r²SCAN, from the stresses under strains of about 1% with the atoms relaxed, at 0 K", "program": "dft", "known_error": "In our tests of r²SCAN on semiconductors and insulators without moments, the bulk modulus was typically 6% from the measured one (167 crystals), and the shear modulus 4%, mostly too high (57)."}, "notes": ["The constants are the independent ones, in Voigt's notation, with x along a and y in the plane of a and b.", "The first three moduli are a polycrystal's, as Hill's means of Reuss's and Voigt's bounds, and they give the sound speeds and the Debye temperature. The hydrostatic bulk modulus is a single crystal's, in the limit of zero pressure. The minimum conductivity is Cahill's estimate of what vibrations alone would carry in the same solid fully disordered, at high temperature, and isn't the crystal's.", "An elastically stable crystal can still have unstable vibrations.", "The remaining notes are on the crystal's structure and ground state.", "The gap in r²SCAN is typically 20 to 30% too narrow, by our tests."], "caution": "The crystal's structure or ground state is in some doubt; see the notes after the results.", "values": {"bulk_modulus_GPa": 147, "shear_modulus_GPa": 83.7, "young_modulus_GPa": 211, "poisson_ratio": 0.26, "elastically_stable": true, "elastic_constants_GPa": {"C11": 303, "C12": 64.8, "C13": 77.0, "C33": 277, "C44": 68.7, "C66": 70.8}, "density_g_per_cm3": 5.19, "hydrostatic_bulk_modulus_GPa": 147, "bulk_modulus_bounds_GPa": [147, 147], "shear_modulus_bounds_GPa": [81.4, 85.9], "universal_anisotropy_index": 0.28, "bulk_over_shear_modulus": 1.75, "young_moduli_along_x_y_z_GPa": [275, 275, 245], "linear_compressibilities_along_x_y_z_per_TPa": [2.22, 2.22, 2.37], "longitudinal_sound_speed_km_per_s": 7.05, "transverse_sound_speed_km_per_s": 4.01, "mean_sound_speed_km_per_s": 4.46, "debye_temperature_K": 542, "minimum_lattice_thermal_conductivity_W_per_m_K": 1.4}, "structure": {"cell": {"a": 4.142, "c": 29.234}, "sites": [["Sr", "4e", 0, 0, 0.2958], ["Sr", "4e", 0, 0, 0.4302], ["Zr", "2a", 0, 0, 0], ["Zr", "4e", 0, 0, 0.1428], ["O", "4c", 0, 0.5, 0], ["O", "4e", 0, 0, 0.071], ["O", "4e", 0, 0, 0.2138], ["O", "8g", 0, 0.5, 0.1413]], "relaxed_in": "r²SCAN", "starting_structure": "a calculated one from the Alexandria database"}, "ground_state": {"method": "r²SCAN", "program": "dft", "energy_above_hull_meV_per_atom": 40, "magnetic_order": "none"}, "notes_on_the_results": {"notes": ["The remaining notes are on the crystal's structure and ground state.", "Another structure of this formula, one from the Materials Project in space group Pbca, lies 35 meV per atom below the crystal."]}, "run_times": {"this_property": ["r²SCAN relaxation in a fixed cell for the elastic constants, 5 runs (17 atoms, 81 k-points): from 7 s (1 step) to 22 s (9 steps) on 16 vCPUs (AMD EPYC), summing to 82 s."]}}